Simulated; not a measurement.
{"fragment": "SiI3OC(CH3)(CHC(CH3)(O))", "formula": "SiC5H7O2I3", "face": "NiSi₂(111)", "about": "Part of a network of reactions for the thermal atomic layer deposition of NiSi2 on itself. The slab was cut from the crystal at rev-vdW-DF2's lattice (a = 5.437 Å), and is 10.9 Å thick, with its lowest 50% of atoms held and Si outermost. In rev-vdW-DF2 it had the lowest surface energy of 18 endings of 9 low-index faces that aren't polar, each in its smallest cell, at chemical potentials midway between those of the film's equilibria with its two neighbouring solids. In rev-vdW-DF2's tests of this slab with Cl, CO and an adatom, a finer k-mesh than the energies' moved an energy of adsorption by up to 0.02 eV (2.5%), a wider cell (where the site was the same) by 0.009 eV (1.1%), and more held layers by 0.01 eV (1.2%), where the percentages are of those energies' mean size.", "method": "Plane-wave PAW DFT. rev-vdW-DF2 made the structures and vibrations, from starts that learned potentials proposed, and r²SCAN+rVV10, optB88-vdW and RPBE are single points on those structures. optB88-vdW is close kin to rev-vdW-DF2, so their agreement shows little, and RPBE has no dispersion, so it binds large fragments too weakly. A star marks what is adsorbed. Each fragment is alone in its cell on a clean face, where a film that grows is crowded and rough. Energies are electronic, with no zero-point energy unless they say so. The slab is Ni48Si96, with its lowest 72 atoms held, in a cell of 1.54 nm² by 30 Å, with a dipole correction. Its k-mesh is 2×2 shifted for structures and 2×2 shifted for energies, which are extrapolated from a Gaussian smearing of 0.2 eV. Each energy had a search for lower electronic states. rev-vdW-DF2's also tested for a magnet, and the other methods have spin only where it found one. Free molecules and solids were relaxed in rev-vdW-DF2 too, in cells and meshes of their own, and each method has one cutoff for them and the slab. Atoms count as bonded within 1.22 times the sum of their covalent radii plus 0.1 Å, and hollows of different stacking aren't told apart. Wavenumbers are with the slab held still, so by the reduced mass the stretch of a bond to one of its atoms is too low, by up to about half where that atom is much the lighter.", "search": "The learned potential PET-MAD relaxed 112 starts, which were made by bringing the free molecule down onto the face, so a form that lies behind a barrier isn't among them. It then tried 96 changes to the lowest. Another learned potential relaxed 144 more starts. DFT relaxed 3 of the proposed structures.", "known_errors": ["Against 9 binding energies of H, O and small molecules on Ru, Rh and Ir, derived from measurements, the mean absolute error was 0.33 eV (29% of the mean size) in rev-vdW-DF2, 0.49 (43%) in r²SCAN+rVV10, 0.33 (29%) in optB88-vdW and 0.29 (25%) in RPBE. In rev-vdW-DF2, all of them were too strong. RPBE's error is mostly that of NH₃ and two alkanes, which it binds too weakly or not at all. In rev-vdW-DF2, 7 differences between them of over 0.2 eV (0.61 on average) were 25% off, and 100% had the right sign. So rev-vdW-DF2 missed our pass mark (0.2 eV and 25%, with differences under 50% off and 85% right in sign). Trends between faces are barely tested. No measured case had a halogen, a precursor or a large ligand, or was on Mo or a compound.", "A random 75 early fragments were searched again, about three times as hard and from another seed. In rev-vdW-DF2 that found a state over 0.1 eV lower (3% of a mean formation energy) in 6 of them, by at most 0.8 eV. The larger ones among them had had about 50 to 65 starts on PET-MAD, where later ones have 112."], "first_starts_that_became_something_else_on_PET-MAD": {"cyclo[C(CH3)CHC(CH3)OSiI2O]* + I*": 7, "cyclo[C(CH3)CHC(CH3)OSiIO]* + 2 I*": 1}, "adsorption_energy_eV": {"reaction": "SiI3OC(CH3)(CHC(CH3)(O))(g) → SiI3OC(CH3)(CHC(CH3)(O))*", "rev-vdW-DF2": -1.96, "r²SCAN+rVV10": -2.18, "optB88-vdW": -2.19, "RPBE": -0.23, "range": "1.96 eV, 120% of their mean size (0.23 eV without RPBE)", "signs": "agree"}, "formation_energy_eV": {"reaction": "5 CH4(g) + 2 H2O(g) + SiH4(g) + 3 HI(g) → SiI3OC(CH3)(CHC(CH3)(O))* + 12 H2(g)", "rev-vdW-DF2": 0.95, "r²SCAN+rVV10": 1.32, "optB88-vdW": 0.51, "RPBE": 4.2, "range": "3.69 eV, 211% of their mean size (0.81 eV without RPBE)", "signs": "agree"}, "desorption": {"about": "Whole, by detailed balance with an ideal gas, assuming that every collision sticks with no barrier, on 15 sites a nm². It may react sooner. The adsorbate's atoms vibrate harmonically on a rigid slab, with imaginary modes and those under 50 cm⁻¹ raised to that, which understates the entropy of what is loosely bound.", "°C": [200, 300, 400], "rev-vdW-DF2_zero_point_change_on_adsorbing_eV": -0.0, "free_energy_of_adsorption_at_10_Pa_eV": {"rev-vdW-DF2": [-0.36, -0.03, 0.29], "r²SCAN+rVV10": [-0.58, -0.25, 0.08], "optB88-vdW": [-0.59, -0.26, 0.06]}, "log10_rate_constant_per_s": {"rev-vdW-DF2": [-0.3, 3.2, 5.7], "r²SCAN+rVV10": [-2.6, 1.3, 4.0], "optB88-vdW": [-2.8, 1.2, 3.9], "range": [2.5, 2.0, 1.8]}, "unbound_at_this_structure_or_too_weakly_bound_for_a_rate_in": ["RPBE"]}, "in_rev-vdW-DF2": {"bonded": "O to 1 Si; C to 1 Si", "bonds_to_the_slab_Å": {"O6–Si(s)": [1.7], "C9–Si(s)": [2.0]}, "own_bonds_Å": {"C1–C5": 1.49, "C5–O6": 1.38, "C5–C7": 1.35, "C7–C9": 1.5, "C9–C10": 1.52, "C9–O14": 1.46, "O14–Si15": 1.63, "Si15–I16": 2.47, "Si15–I17": 2.46, "Si15–I18": 2.47}, "bader_charge_e": -1.35, "bader_charges_e": {"C1": 0.03, "C5": 0.49, "O6": -1.35, "C7": -0.04, "C9": -0.07, "C10": 0.01, "O14": -1.36, "Si15": 2.15, "I16": -0.45, "I17": -0.45, "I18": -0.45}, "work_function_eV": {"clean": 4.74, "with_it": 4.54}, "largest_move_of_a_slab_atom_Å": 0.12, "wavenumbers_cm-1": "7 14 20 40 43 46 75 77 82 114 139 141 160 181 194 241 244 269 285 330 355 386 392 418 501 521 562 621 711 775 861 925 971 1004 1015 1022 1058 1138 1155 1292 1346 1355 1409 1419 1423 1430 1596 2907 2929 2971 2995 3026 3034 3078", "structure_Å": "C1 0.00 0.00 3.13; H2 0.84 0.07 2.42; H3 0.25 -0.80 3.85; H4 -0.09 0.95 3.67; C5 -1.26 -0.36 2.41; O6 -1.17 -1.56 1.74; C7 -2.38 0.40 2.47; H8 -2.28 1.34 3.02; C9 -3.79 0.11 2.03; C10 -4.34 -1.19 2.61; H11 -5.35 -1.41 2.23; H12 -4.37 -1.13 3.71; H13 -3.67 -2.01 2.34; O14 -4.60 1.26 2.42; Si15 -5.51 1.67 3.71; I16 -4.43 1.13 5.86; I17 -5.76 4.11 3.54; I18 -7.74 0.61 3.62; Si(s) -0.86 -1.74 0.08; Si(s) -4.06 0.14 0.05"}, "run_times": ["a search for a fragment's poses with the learned potential PET-MAD (162 atoms): 1,941 s on 16 vCPUs (AMD EPYC).", "relaxations with a learned potential, and not DFT (162 atoms): 31 s on one shared H100.", "rev-vdW-DF2 relaxation of a slab, 4 runs (144 to 162 atoms): 56 to 581 s each on 16 vCPUs (AMD EPYC, Intel Xeon).", "rev-vdW-DF2 single point on a slab, with a search for lower electronic states, 3 runs (144 to 162 atoms): 43 to 505 s each on 16 vCPUs (AMD EPYC).", "r²SCAN+rVV10 single point on a slab, with a search for lower electronic states, 2 runs (144 to 162 atoms): 229 to 475 s each on 16 vCPUs (AMD EPYC, Intel Xeon).", "optB88-vdW single point on a slab, with a search for lower electronic states, 2 runs (144 to 162 atoms): 49 to 85 s each on 16 vCPUs (AMD EPYC).", "RPBE single point on a slab, with a search for lower electronic states, 2 runs (144 to 162 atoms): 35 to 58 s each on 16 vCPUs (AMD EPYC).", "rev-vdW-DF2 force constants of an adsorbate by finite differences in the DFT code, 3 runs (162 atoms): 3,872 to 4,214 s each on 16 vCPUs (Intel Xeon)."]}